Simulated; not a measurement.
{"formula": "MgAl2O4", "space_group": "Fd-3m", "property": "a dopant's or impurity's charge states, levels and formation energy", "of": {"defect": "Nb on Al's site"}, "series": ["Guests on Al's site in MgAl2O4 (Fd-3m)", "Nb on Al's site in different crystals"], "results": {"r²SCAN": {"method": {"name": "r²SCAN supercell at one k-point, searched from several starting structures in PBEsol, corrected for its size, and set against HSE06's band edges, with the energies of the states that are stable or nearly so from a larger supercell of 182 atoms", "program": "VASP 6.6.1 for the supercells and the alignment of the band edges, and our DFT code for the host's permittivities, gap in HSE06 and competing phases, with our own scripts for the search, the relaxations and the size correction", "known_error": "As it's run here, against 33 measured levels of 4d and 5d metals on a site (21 in Si or Ge), this method was 0.18 eV off on average, or 14% of the gap (35% at worst), and mostly too high, where guessing mid-gap is 26% off. Any that it didn't find in the gap (5) count as at its edge. That passed our mark. The tests of the method as it's run here weren't blind: the calculation, and our rules for which values count, were refined after results on those cases had been seen, though nothing was fitted to them. Formation energies were checked only for 8 interstitial 3d metals in Si, and were 0.43 eV (16%) from measured ones on average, and mostly too low.", "formation_energies": "They are VASP's, all lowered by 0.06 eV, which is our DFT code's difference from it on single points at a charge of +1, each with its own elements. That is because VASP's PAW files here are lighter."}, "values": {"host_band_gap_in_HSE06_eV": 7.18, "stable_charges": [2, 1, 0, -1], "transition_levels": [{"charges": "+2/+1", "above_valence_band_eV": 3.44, "below_conduction_band_eV": 3.74}, {"charges": "+1/0", "above_valence_band_eV": 4.6, "below_conduction_band_eV": 2.58}, {"charges": "0/-1", "above_valence_band_eV": 5.75, "below_conduction_band_eV": 1.43}], "formation_energy_with_fermi_level_at_valence_band_top_eV": {"+2": -5.67, "+1": -2.23, "0": 2.37, "-1": 8.12, "-2": 16.11}, "formation_energy_with_fermi_level_in_mid_gap_eV": 1.36, "growth_for_these_energies": {"favours_the_defect": "most", "chemical_potentials_from_elements_at_0_K_eV": {"Nb": -0.4, "Al": -2.16}, "in_equilibrium_with": ["solid MgNb₂O₄ from our own calculations"]}, "unpaired_electrons": {"+2": 0, "+1": 1, "0": 2, "-1": 3}, "capture_of_a_carrier": {"charge_before": 2, "captures": "electron", "zero_phonon_line_eV": 3.74, "relaxation_energy_eV": 1.22, "mean_phonon_energy_meV": 88, "huang_rhys_factor": 13.9, "classical_barrier_to_nonradiative_capture_eV": 1.31, "emission_peak_if_radiative_eV": 2.53, "emission_width_at_300_K_eV": 0.79}}, "bader_charges": {"method": "Bader's partition of r²SCAN's density in our DFT code, on VASP's structures and spins, in units of e. They are usually much smaller than formal charges.", "by_the_cell's_charge": {"+2": {"guest": 2.91, "atom_that_it_replaces": 2.59, "nearest_neighbours": [{"element": "O", "count": 6, "mean_charge": -1.52, "in_the_perfect_crystal": -1.73}]}, "+1": {"guest": 2.48, "atom_that_it_replaces": 2.59, "nearest_neighbours": [{"element": "O", "count": 6, "mean_charge": -1.58, "in_the_perfect_crystal": -1.73}]}, "0": {"guest": 1.98, "atom_that_it_replaces": 2.59, "nearest_neighbours": [{"element": "O", "count": 6, "mean_charge": -1.64, "in_the_perfect_crystal": -1.73}]}, "−1": {"guest": 1.44, "atom_that_it_replaces": 2.59, "nearest_neighbours": [{"element": "O", "count": 6, "mean_charge": -1.68, "in_the_perfect_crystal": -1.73}]}}}, "second_code": {"method": "Our DFT code repeated the stable states in r²SCAN as single points on VASP's structures and spins, with its own PAW files and its own energies of the elements. It then searched each for a lower electronic state, with the spin free and the atoms held. The structures, the band edges, any change in a larger supercell and any hydrogen-like estimate are taken from the first calculation, so those aren't checked.", "levels_above_valence_band": {"(+2/+1)": {"VASP_eV": 3.44, "dft_eV": 3.48, "difference_as_percent_of_the_gap": 0.6}, "(+1/0)": {"VASP_eV": 4.6, "dft_eV": 4.62, "difference_as_percent_of_the_gap": 0.3}, "(0/−1)": {"VASP_eV": 5.75, "dft_eV": 5.76, "difference_as_percent_of_the_gap": 0.1}}, "formation_energy_from_the_elements_in_mid_gap": {"VASP_eV": 3.18, "dft_eV": 3.12, "difference_as_percent": -1.9}, "search_by_charge": {"+2": "It found no state more than 0.05 eV lower.", "+1": "It found no state more than 0.05 eV lower.", "0": "It found no state more than 0.05 eV lower.", "−1": "It found no state more than 0.05 eV lower."}}, "g0w0": {"method": "Our DFT code ran G₀W₀ from r²SCAN, without spin–orbit coupling, on the host's own cell, with a k-mesh of 3×3×3, and on the defect's closed shells, with the supercell's 84 sites and one k-point. A closed shell's quasiparticle gives the level with the atoms held, and our own code corrects that for the cell's size, taking its charge as a point. VASP's energy of the relaxation that follows is added where an electron leaves, and subtracted where one arrives. A level that takes several electrons at once is the mean of its steps. These levels weren't converged in the cell's size or checked against measurements, and a d or f level can depend strongly on the functional from which G₀W₀ starts.", "host's_gap_eV": 8.76, "levels": {"(+2/+1)": {"r²SCAN's_level_as_percent_of_HSE06's_gap": 48, "G₀W₀'s_level_above_its_valence_band_eV": 4.0, "as_percent_of_its_gap": 46, "steps": [{"from_charge": 2, "to_charge": 1, "G₀W₀'s_level_with_the_atoms_held_eV": 5.15, "r²SCAN's_relaxation_energy_eV": 1.22, "change_in_a_larger_supercell_eV": 0.06}]}}}}, "HSE06": {"method": {"name": "HSE06 supercell at one k-point, with the atoms relaxed from where r²SCAN left them after a search in PBEsol, and corrected for its size, with r²SCAN's changes of energy in a larger supercell of 182 atoms", "program": "Our DFT code, after the semilocal runs in VASP 6.6.1, with our own scripts for the search, the relaxations and the size correction", "known_error": "As it's run here, against 33 measured levels of 4d and 5d metals on a site (21 in Si or Ge), this method was 0.12 eV off on average, or 10% of the gap (32% at worst), and mostly too high, where guessing mid-gap is 26% off. Any that it didn't find in the gap (6) count as at its edge. That passed our mark. The tests of the method as it's run here weren't blind: the calculation, and our rules for which values count, were refined after results on those cases had been seen, though nothing was fitted to them."}, "values": {"host_band_gap_eV": 7.18, "stable_charges": [2, 1, 0, -1], "transition_levels": [{"charges": "+2/+1", "above_valence_band_eV": 3.28, "below_conduction_band_eV": 3.9}, {"charges": "+1/0", "above_valence_band_eV": 4.51, "below_conduction_band_eV": 2.67}, {"charges": "0/-1", "above_valence_band_eV": 5.74, "below_conduction_band_eV": 1.45}], "capture_of_a_carrier": {"charge_before": 2, "captures": "electron", "zero_phonon_line_eV": 3.9, "relaxation_energy_eV": 1.23, "mean_phonon_energy_meV": 90, "huang_rhys_factor": 13.7, "classical_barrier_to_nonradiative_capture_eV": 1.46, "emission_peak_if_radiative_eV": 2.68, "emission_width_at_300_K_eV": 0.81}}}, "DD-RSH-CAM": {"method": {"name": "DD-RSH-CAM supercell at one k-point, with the atoms relaxed from where r²SCAN left them after a search in PBEsol, and corrected for its size, with r²SCAN's changes of energy in a larger supercell of 182 atoms", "program": "Our DFT code, after the semilocal runs in VASP 6.6.1, with our own scripts for the search, the relaxations and the size correction", "known_error": "As it's run here, against 31 measured levels of 4d and 5d metals on a site (21 in Si or Ge), this method was 0.17 eV off on average, or 13% of the gap (32% at worst), and mostly too high, where guessing mid-gap is 25% off. Any that it didn't find in the gap (6) count as at its edge. That passed our mark. It gave no value for 2 more. The tests of the method as it's run here weren't blind: the calculation, and our rules for which values count, were refined after results on those cases had been seen, though nothing was fitted to them."}, "values": {"host_band_gap_eV": 9.23, "stable_charges": [2, 1, 0, -1], "transition_levels": [{"charges": "+2/+1", "above_valence_band_eV": 4.47, "below_conduction_band_eV": 4.76}, {"charges": "+1/0", "above_valence_band_eV": 5.81, "below_conduction_band_eV": 3.42}, {"charges": "0/-1", "above_valence_band_eV": 7.13, "below_conduction_band_eV": 2.1}], "capture_of_a_carrier": {"charge_before": 2, "captures": "electron", "zero_phonon_line_eV": 4.76, "relaxation_energy_eV": 1.33, "mean_phonon_energy_meV": 92, "huang_rhys_factor": 14.6, "classical_barrier_to_nonradiative_capture_eV": 2.21, "emission_peak_if_radiative_eV": 3.43, "emission_width_at_300_K_eV": 0.85}}}}, "agreement": "The functionals r²SCAN, HSE06 and DD-RSH-CAM agree that this defect can turn positive (a donor level) or negative (an acceptor level), and that it is stable at a charge of +2, +1, 0 and −1. A level counts here however deep it is, and needn't dope the crystal. Of the levels that can be compared, (0/−1) differs most: r²SCAN, HSE06 and DD-RSH-CAM put it 80%, 80% and 77% of the way up their gaps, and differ by 3% of the gap. These results aren't independent: the hybrids start from r²SCAN's structures and spins, or from each other's, and try no other charge, and r²SCAN takes HSE06's band edges.", "formation_energy_from_the_elements_in_mid_gap": {"about": "The guest comes from its element at 0 K, and any atom that it replaces returns to its own, so no compound limits their chemical potentials. The Fermi level is in the middle of HSE06's gap, and each method has its own lowest charge there. The elements have r²SCAN's structures and magnetic orders in each method, but for weak moments and moves worth under 0.05 eV, and any change that r²SCAN found in a larger supercell is added in each. Unless it's noted otherwise, the r²SCAN and rev-vdW-DF2 values are VASP's, shifted by our DFT code's difference from it on single points in r²SCAN. The HSE06 value comes from the same code and supercells as its levels, with no dispersion forces. The rev-vdW-DF2 value comes from single points in VASP on r²SCAN's structures and spins, at each charge within 0.5 eV of the lowest in r²SCAN. HSE06's and rev-vdW-DF2's formation energies haven't been checked against measurements. The charge in mid-gap is +1 in r²SCAN, +1 in HSE06, +2 in rev-vdW-DF2. HSE06's value rests on elemental Nb, and a hybrid is poorly suited to a metal with partly filled d bands.", "r²SCAN": {"program": "VASP, shifted towards our DFT code", "charge": 1, "energy_eV": 3.12}, "HSE06": {"program": "our DFT code", "charge": 1, "energy_eV": 2.91, "by_charge_with_fermi_level_at_valence_band_top_eV": {"+2": -3.96, "+1": -0.68, "0": 3.83, "−1": 9.57}}, "rev-vdW-DF2": {"program": "VASP, shifted towards our DFT code", "charge": 2, "energy_eV": 3.36}, "agreement": {"on_the_sign": "they agree", "spread_eV": 0.45, "spread_as_percent_of_the_mean_size": 14}}, "explaining_quantities": {"about": "These are for the first supercell, and the charges that came out stable, except those whose energy is only an estimate. Each functional relaxes from the last one's structure, and stops once it's predicted to gain under 8 meV more (16 in r²SCAN, after its first step), so distances may be a few hundredths of an Å off its own minimum, or still the last one's. One k-point can split bonds that should be equal, by as much as 6% for a soft centre in a narrow gap, and so a splitting of that size doesn't show a real distortion. A guest's move off its site may be false too. Orbitals are Kohn–Sham ones at the supercell's one k-point, which misses the band edges, and count from that functional's own valence-band top with no correction for the cell's charge, so they aren't transition levels. The nearest atoms needn't all be bonded.", "host_band_edges_on_r²SCAN's_structure_with_the_mean_potentials_aligned": {"r²SCAN": {"valence_band_top_eV": 0.0, "conduction_band_bottom_eV": 6.2}, "HSE06": {"valence_band_top_eV": -0.86, "conduction_band_bottom_eV": 6.32}}, "host_static_permittivity_in_r²SCAN_principal_values": [8.0, 8.0, 8.0], "r²SCAN": {"moments_and_shares": "within VASP's atomic spheres", "nearest_atoms_of_the_replaced_atom_Å": {"O": [1.92, 1.92, 1.92, 1.92, 1.92, 1.92]}, "by_charge": {"+2": {"no_atom_moved_in_this_functional": true, "nearest_atoms_Å": {"O": [1.97, 1.97, 1.97, 1.98, 1.98, 1.98]}, "guest_off_its_site_Å": 0.0, "largest_move_of_a_host_atom_Å": 0.11, "the_cell's_moment_μB": 0, "highest_filled_orbital": {"eV": -0.13, "percent_on_the_guest": 0}, "lowest_empty_orbital": {"eV": 3.35, "percent_on_the_guest": 80}}, "+1": {"nearest_atoms_Å": {"O": [2.03, 2.03, 2.04, 2.04, 2.07, 2.07]}, "guest_off_its_site_Å": 0.0, "largest_move_of_a_host_atom_Å": 0.17, "the_cell's_moment_μB": 1, "moment_on_the_guest_μB": 0.78, "highest_filled_orbital": {"eV": 3.13, "percent_on_the_guest": 81}, "lowest_empty_orbital": {"eV": 3.96, "percent_on_the_guest": 80}}, "0": {"nearest_atoms_Å": {"O": [2.1, 2.1, 2.1, 2.1, 2.17, 2.17]}, "guest_off_its_site_Å": 0.0, "largest_move_of_a_host_atom_Å": 0.28, "the_cell's_moment_μB": 2, "moment_on_the_guest_μB": 1.48, "highest_filled_orbital": {"eV": 3.9, "percent_on_the_guest": 81}, "lowest_empty_orbital": {"eV": 4.75, "percent_on_the_guest": 83}}, "-1": {"nearest_atoms_Å": {"O": [2.2, 2.2, 2.2, 2.2, 2.21, 2.21]}, "guest_off_its_site_Å": 0.01, "largest_move_of_a_host_atom_Å": 0.33, "the_cell's_moment_μB": 3, "moment_on_the_guest_μB": 2.06, "highest_filled_orbital": {"eV": 4.55, "percent_on_the_guest": 84}, "lowest_empty_orbital": {"eV": 6.68, "percent_on_the_guest": 45}}}}, "HSE06": {"moments_and_shares": "Hirshfeld's and Voronoi's, in our DFT code", "nearest_atoms_of_the_replaced_atom_Å": {"O": [1.92, 1.92, 1.92, 1.92, 1.92, 1.92]}, "by_charge": {"+2": {"nearest_atoms_Å": {"O": [1.97, 1.97, 1.97, 1.97, 1.97, 1.97]}, "guest_off_its_site_Å": 0.0, "largest_move_of_a_host_atom_Å": 0.11, "the_cell's_moment_μB": 0, "highest_filled_orbital": {"eV": -0.15, "percent_on_the_guest": 0}, "lowest_empty_orbital": {"eV": 4.68, "percent_on_the_guest": 64}}, "+1": {"nearest_atoms_Å": {"O": [2.01, 2.01, 2.03, 2.03, 2.06, 2.06]}, "guest_off_its_site_Å": 0.0, "largest_move_of_a_host_atom_Å": 0.15, "the_cell's_moment_μB": 1, "moment_on_the_guest_μB": 0.77, "highest_filled_orbital": {"eV": 3.22, "percent_on_the_guest": 66}, "lowest_empty_orbital": {"eV": 5.41, "percent_on_the_guest": 65}}, "0": {"nearest_atoms_Å": {"O": [2.08, 2.08, 2.08, 2.08, 2.15, 2.15]}, "guest_off_its_site_Å": 0.0, "largest_move_of_a_host_atom_Å": 0.26, "the_cell's_moment_μB": 2, "moment_on_the_guest_μB": 1.51, "highest_filled_orbital": {"eV": 4.15, "percent_on_the_guest": 66}, "lowest_empty_orbital": {"eV": 6.26, "percent_on_the_guest": 64}}, "-1": {"nearest_atoms_Å": {"O": [2.18, 2.18, 2.18, 2.18, 2.19, 2.19]}, "guest_off_its_site_Å": 0.01, "largest_move_of_a_host_atom_Å": 0.31, "the_cell's_moment_μB": 3, "moment_on_the_guest_μB": 2.17, "highest_filled_orbital": {"eV": 4.97, "percent_on_the_guest": 62}, "lowest_empty_orbital": {"eV": 7.82, "percent_on_the_guest": 16}}}}, "DD-RSH-CAM": {"moments_and_shares": "Hirshfeld's and Voronoi's, in our DFT code", "nearest_atoms_of_the_replaced_atom_Å": {"O": [1.91, 1.91, 1.91, 1.91, 1.91, 1.91]}, "by_charge": {"+2": {"nearest_atoms_Å": {"O": [1.96, 1.96, 1.96, 1.96, 1.96, 1.96]}, "guest_off_its_site_Å": 0.0, "largest_move_of_a_host_atom_Å": 0.11, "the_cell's_moment_μB": 0, "highest_filled_orbital": {"eV": -0.16, "percent_on_the_guest": 0}, "lowest_empty_orbital": {"eV": 7.05, "percent_on_the_guest": 64}}, "+1": {"nearest_atoms_Å": {"O": [2.0, 2.01, 2.03, 2.03, 2.05, 2.05]}, "guest_off_its_site_Å": 0.0, "largest_move_of_a_host_atom_Å": 0.15, "the_cell's_moment_μB": 1, "moment_on_the_guest_μB": 0.78, "highest_filled_orbital": {"eV": 3.19, "percent_on_the_guest": 66}, "lowest_empty_orbital": {"eV": 7.79, "percent_on_the_guest": 63}}, "0": {"nearest_atoms_Å": {"O": [2.08, 2.08, 2.08, 2.08, 2.14, 2.14]}, "guest_off_its_site_Å": 0.0, "largest_move_of_a_host_atom_Å": 0.25, "the_cell's_moment_μB": 2, "moment_on_the_guest_μB": 1.54, "highest_filled_orbital": {"eV": 4.32, "percent_on_the_guest": 68}, "lowest_empty_orbital": {"eV": 8.71, "percent_on_the_guest": 62}}, "-1": {"nearest_atoms_Å": {"O": [2.18, 2.18, 2.18, 2.18, 2.19, 2.19]}, "guest_off_its_site_Å": 0.0, "largest_move_of_a_host_atom_Å": 0.31, "the_cell's_moment_μB": 3, "moment_on_the_guest_μB": 2.23, "highest_filled_orbital": {"eV": 5.34, "percent_on_the_guest": 64}, "lowest_empty_orbital": {"eV": 10.0, "percent_on_the_guest": 9}}}}}, "structure": {"host": {"relaxed_in": "r²SCAN", "relaxed_by": "our DFT code", "origin_choice": 2, "cell": {"a": 8.085}, "sites": [["Mg", "8a", 0.125, 0.125, 0.125], ["Al", "16d", 0.5, 0.5, 0.5], ["O", "32e", 0.2636, 0.2636, 0.2636]], "starting_structure": "a measured one from the Crystallography Open Database"}, "defect_in_r²SCAN": {"supercell_vectors_Å": [[-8.085, -4.042, 4.042], [-4.042, 4.042, 8.085], [-4.042, 8.085, -4.042]], "the_16_nearest_atoms_from_the_guest_by_charge_Å": {"+2": [["O", -0.11, -0.11, -1.97], ["O", 1.97, 0.11, 0.11], ["O", 0.11, 1.97, 0.12], ["O", -1.97, -0.11, -0.11], ["O", 0.11, 0.11, 1.97], ["O", -0.11, -1.97, -0.11], ["Al", -2.09, -0.01, -2.09], ["Al", 2.09, 0.01, 2.09], ["Al", 0.01, 2.09, 2.1], ["Al", -0.02, -2.1, -2.09], ["Al", -2.1, -2.09, -0.01], ["Al", 2.1, 2.09, 0.02], ["O", -1.9, -1.89, -1.9], ["O", 1.9, 1.89, 1.9], ["Mg", -1.05, 3.08, -1.05], ["Mg", 1.05, -3.08, 1.05]], "+1": [["O", -2.02, -0.15, -0.15], ["O", 2.02, 0.15, 0.15], ["O", -0.15, -0.15, -2.03], ["O", 0.15, 0.15, 2.03], ["O", -0.16, -2.06, -0.16], ["O", 0.16, 2.06, 0.16], ["Al", -0.03, -2.09, -2.08], ["Al", -2.08, -2.1, -0.03], ["Al", 0.03, 2.1, 2.09], ["Al", 2.08, 2.1, 0.03], ["Al", -2.09, -0.03, -2.09], ["Al", 2.09, 0.03, 2.1], ["O", -1.93, -1.93, -1.93], ["O", 1.93, 1.93, 1.93], ["Mg", 1.03, 1.04, -3.06], ["Mg", 3.06, -1.03, -1.03]], "0": [["O", 2.08, 0.2, 0.16], ["O", 0.16, 0.2, 2.08], ["O", -2.08, -0.2, -0.16], ["O", -0.16, -0.2, -2.08], ["O", 0.21, 2.15, 0.21], ["O", -0.21, -2.15, -0.21], ["Al", 2.08, 0.05, 2.08], ["Al", -2.08, -0.05, -2.08], ["Al", 0.04, 2.1, 2.08], ["Al", 2.08, 2.1, 0.04], ["Al", -0.04, -2.1, -2.08], ["Al", -2.08, -2.1, -0.04], ["Mg", -1.01, 3.04, -1.01], ["Mg", 1.01, -3.04, 1.01], ["Mg", 1.01, 1.02, -3.04], ["Mg", -3.04, 1.02, 1.01]], "-1": [["O", 2.17, 0.24, 0.23], ["O", 0.22, 0.24, 2.17], ["O", -2.18, -0.23, -0.23], ["O", -0.24, -0.23, -2.18], ["O", 0.22, 2.19, 0.23], ["O", -0.24, -2.19, -0.24], ["Al", 2.07, 0.08, 2.08], ["Al", -2.09, -0.06, -2.08], ["Al", -0.07, -2.08, -2.1], ["Al", 2.08, 2.1, 0.06], ["Al", -2.1, -2.08, -0.06], ["Al", 0.05, 2.09, 2.09], ["Mg", 2.99, -1.0, -0.99], ["Mg", -0.99, -1.0, 3.0], ["Mg", 0.98, 1.01, -3.01], ["Mg", 1.0, -3.01, 1.0]]}}}, "notes": {"on all the methods": ["Charges from +2 to −2 were calculated, in a supercell of 84 atoms whose images lie 9.9 Å apart. There, at one mean-value k-point, away from Γ, VASP relaxed 37 defect structures with PBEsol, and then, with r²SCAN, the best at each charge that the defect held. A relaxation stops, often at its first step in the second functional, once it is predicted to gain under 4 meV more in the first or 8 meV in the second (16 after its first step), and that gain is counted. One that runs out of steps may have up to 50 meV left. The size correction (after Kumagai and Oba) uses a static permittivity of 8.0. Of the structures in PBEsol, 16 began from random distortions, at charges of +2, +1, 0 and −1. Where PBEsol left other forms near the best there, the lowest few were relaxed in r²SCAN too. That stage found no clearly lower state that is counted.", "Only the nearest neighbours are listed, so longer bonds may be left out.", "Every value leaves out spin–orbit coupling, which in r²SCAN hardly changes the host's gap.", "The host was relaxed with its symmetry kept. On a coarser k-mesh that both codes took, VASP's gap with the supercell's PAW files differs from our DFT code's in HSE06 by −0.018 eV (−0.3%), and in DD-RSH-CAM by −0.079 eV (−0.9%). The conduction-band bottom is set by our DFT code's gap, so depths below it from VASP's cells would change by as much against VASP's own.", "DD-RSH-CAM's share of exact exchange comes from the electronic permittivity in r²SCAN, and wasn't made self-consistent. Fitted to the screening in the random-phase approximation on r²SCAN's bands, its inverse range is 1.50 Å⁻¹.", "The search can still miss a lower structure. In 91 settled defects of a random sample, twelve further random starting structures at each charge that they held lowered the least energy at some Fermi level by over 0.1 eV in 11, in r²SCAN's first supercell. The median of those falls was 0.4 eV (17% of the gap), and the largest 1.9 eV. Counting unstable charges too, 27 of 424 states fell by over 0.1 eV. This record's values include no such further random structures.", "To scale any error here, 0.1 eV is 1.4% of this crystal's gap in HSE06. The tests and other runs of ours that the methods' notes cite mostly used earlier builds of the programs."], "on r²SCAN": ["Aligned by the mean electrostatic potential, HSE06's valence-band top lies 0.86 eV below r²SCAN's, and its conduction-band bottom 0.11 eV above r²SCAN's, whose gap is 6.20 eV with the supercell's settings. Unless it is said below, a deep level stays put while those edges move, so its depth changes by that edge's shift.", "With r²SCAN, VASP also relaxed the states that are stable or nearly so in a larger supercell, of 182 atoms whose images lie 12.8 Å apart, and corrected them likewise. That changed their energies by −0.14 eV at +2, −0.07 eV at +1, −0.08 eV at 0 and −0.15 eV at −1. The results include those changes, while the structures and the relaxation that follows a capture are the first cell's. Any other charge takes the change of the nearest one that was repeated. Counting from the valence-band top, the first cell alone gave (+2/+1) at 3.38 eV; (+1/0) at 4.60 eV; (0/−1) at 5.83 eV.", "At a charge of +2, it has 6 O at 1.97 Å, where Al had 6 O at 1.92 Å. At a charge of +1, with one unpaired electron and 92% of the atoms' spin on one Nb, it has 6 O at 2.03 to 2.07 Å, where Al had 6 O at 1.92 Å. At a charge of 0, with two unpaired electrons and 90% of the atoms' spin on one Nb, it has 6 O at 2.10 to 2.17 Å, where Al had 6 O at 1.92 Å. At a charge of −1, with three unpaired electrons and 89% of the atoms' spin on one Nb, it has 6 O at 2.20 Å, where Al had 6 O at 1.92 Å.", "At a charge of +2 the defect can capture an electron from the conduction-band bottom, which frees 3.74 eV. The atoms then move, by 1.2 amu^½ Å in mass-weighted distance, and give 1.22 eV to phonons, so the emission peaks at 2.53 eV. Of that relaxation, 0.49 eV is the correction for the cell's size, mostly for the ions' polarisation beyond it. The motion and its forces are only those within the cell. By the forces that set off that motion, the phonons' mean energy is 88 meV, and so the Huang–Rhys factor is 14. That makes the band 0.77 eV wide at half its height in the cold, and 0.79 eV at 300 K. The two states' parabolas cross 1.3 eV up, which is the classical barrier to capture without light. Any error in HSE06's gap passes into these energies. Stiff modes rule the phonons' mean energy, so the Huang–Rhys factor is a lower bound. This isn't the light of a transition within Nb's own d or f shells, which wasn't calculated. In our tests of an earlier version of this method in GaN, emission peaks were 0.15 to 0.9 eV too low, or 4 to 26% of its gap.", "Where Nb has a partly filled d or f shell, its levels are less sure, since r²SCAN misplaces such a shell.", "O₂ is taken as no richer than at 1000 K and 1 bar, and all else is at 0 K. With the Fermi level less than 2.84 eV above the valence-band top its energy is below zero, so it would form until it had pushed the Fermi level back.", "HSE06 often makes so wide a gap too narrow, by a few tenths of an eV or, in the widest, by over 2 eV, so levels may lie further from one edge or both than is given, and one just inside the true gap may be missed. The edges' error also passes into the formation energies of charged states, and of those with a shallow or localised carrier.", "The chemical potentials rest on energies at 0 K in r²SCAN, by our DFT code, of the elements, the host and any competing phases, each relaxed within its symmetry and searched for lower magnetic states in small cells. Those phases were picked from lists of known and predicted crystals by earlier calculations and learned potentials' estimates, so one may have been missed. Unmeasured cells that seem to be only the host with a little of the guest weren't counted.", "The formation energy depends only on the difference between the two chemical potentials, and other pairs may give the same.", "The potentials depend on a compound of which our lists have no measured structure. If it isn't really so stable, the defect would usually cost less."], "on HSE06": ["Our DFT code then relaxed the perfect cell and five of the defect's structures in HSE06, on the same lattice. The perfect cell's atoms hardly moved. The valence-band top and the gap of 7.18 eV are HSE06's by our DFT code for the crystal's own cell, whose atoms were relaxed likewise, but on a k-mesh and with its symmetry kept. That hardly changed the gap.", "At each structure's end our DFT code searched for a lower electronic state, with the net spin free. The atoms were held in that search, so it can miss a state that is lower only once they have moved. For the states that count it found none more than 0.03 eV lower.", "With r²SCAN, VASP also relaxed the states that are stable or nearly so in a larger supercell, of 182 atoms whose images lie 12.8 Å apart, and corrected them likewise. That changed their energies by −0.14 eV at +2, −0.07 eV at +1, −0.08 eV at 0 and −0.15 eV at −1. HSE06 wasn't run in that cell, and its energies at those charges are given the same changes. Any other charge takes the change of the nearest one that was repeated.", "As the Fermi level rises through the gap, the defect's charge goes from +2 to +1, then 0, then −1. (+2/+1) lies 3.28 eV above the valence-band top and 3.90 eV below the conduction-band bottom. (+1/0) lies 4.51 eV above the valence-band top and 2.67 eV below the conduction-band bottom. (0/−1) lies 5.74 eV above the valence-band top and 1.45 eV below the conduction-band bottom.", "Counting from the valence-band top, the study from r²SCAN's energies, in the same gap, has (+2/+1) at 3.44 eV; (+1/0) at 4.60 eV; (0/−1) at 5.75 eV.", "At a charge of +2, it has 6 O at 1.97 Å, where Al had 6 O at 1.92 Å. At a charge of +1, with one unpaired electron and 77% of the atoms' spin on one Nb, it has 6 O at 2.01 to 2.06 Å, where Al had 6 O at 1.92 Å. At a charge of 0, with two unpaired electrons and 75% of the atoms' spin on one Nb, it has 6 O at 2.08 to 2.15 Å, where Al had 6 O at 1.92 Å. At a charge of −1, with three unpaired electrons and 73% of the atoms' spin on one Nb, it has 6 O at 2.18 Å, where Al had 6 O at 1.92 Å.", "The defect's own relaxation in HSE06 gained 0.01 eV at +2, 0.03 eV at +1, 0.02 eV at 0, 0.02 eV at −1 and 0.03 eV at −2.", "At a charge of +2 the defect can capture an electron from the conduction-band bottom, which frees 3.90 eV. The atoms then move, by 1.2 amu^½ Å in mass-weighted distance, and give 1.23 eV to phonons, so the emission peaks at 2.68 eV. Of that relaxation, 0.48 eV is the correction for the cell's size, mostly for the ions' polarisation beyond it. The motion and its forces are only those within the cell. By the forces that set off that motion, the phonons' mean energy is 90 meV, and so the Huang–Rhys factor is 14. That makes the band 0.78 eV wide at half its height in the cold, and 0.81 eV at 300 K. The two states' parabolas cross 1.5 eV up, which is the classical barrier to capture without light. Any error in HSE06's gap passes into these energies. Stiff modes rule the phonons' mean energy, so the Huang–Rhys factor is a lower bound. This isn't the light of a transition within Nb's own d or f shells, which wasn't calculated. This hybrid's light, as it's calculated here, wasn't checked against measurement.", "Where Nb has a partly filled d or f shell, its levels are less sure, since its starting structures and spins come from semilocal functionals, and a hybrid too can misplace such a shell.", "HSE06 often makes so wide a gap too narrow, by a few tenths of an eV or, in the widest, by over 2 eV, so levels may lie further from one edge or both than is given, and one just inside the true gap may be missed."], "on DD-RSH-CAM": ["Our DFT code then relaxed the perfect cell and five of the defect's structures in DD-RSH-CAM, on the same lattice. The perfect cell's atoms moved by up to 0.01 Å, which gained 0.05 eV, and the defect's structures were given the same moves beforehand. The valence-band top and the gap of 9.24 eV are DD-RSH-CAM's by our DFT code for the crystal's own cell, whose atoms were relaxed likewise, but on a k-mesh and with its symmetry kept. That narrowed the gap by 0.02 eV. DD-RSH-CAM's share of exact exchange falls from 100% at short range to 34% at long range, which is the inverse of the crystal's electronic permittivity, and is half way between at 0.3 Å.", "At each structure's end our DFT code searched for a lower electronic state, with the net spin free. The atoms were held in that search, so it can miss a state that is lower only once they have moved. For the states that count it found none more than 0.03 eV lower.", "With r²SCAN, VASP also relaxed the states that are stable or nearly so in a larger supercell, of 182 atoms whose images lie 12.8 Å apart, and corrected them likewise. That changed their energies by −0.14 eV at +2, −0.07 eV at +1, −0.08 eV at 0 and −0.15 eV at −1. DD-RSH-CAM wasn't run in that cell, and its energies at those charges are given the same changes. Any other charge takes the change of the nearest one that was repeated.", "As the Fermi level rises through the gap, the defect's charge goes from +2 to +1, then 0, then −1. (+2/+1) lies 4.47 eV above the valence-band top and 4.76 eV below the conduction-band bottom. (+1/0) lies 5.81 eV above the valence-band top and 3.42 eV below the conduction-band bottom. (0/−1) lies 7.13 eV above the valence-band top and 2.10 eV below the conduction-band bottom.", "Counting from the valence-band top, the study from r²SCAN's energies, in HSE06's gap of 7.2 eV, has (+2/+1) at 3.44 eV; (+1/0) at 4.60 eV; (0/−1) at 5.75 eV. That puts (+2/+1) 3.74 eV, (+1/0) 2.58 eV and (0/−1) 1.43 eV below HSE06's conduction-band bottom.", "At a charge of +2, it has 6 O at 1.96 Å, where Al had 6 O at 1.91 Å. At a charge of +1, with one unpaired electron and 78% of the atoms' spin on one Nb, it has 6 O at 2.00 to 2.05 Å, where Al had 6 O at 1.91 Å. At a charge of 0, with two unpaired electrons and 77% of the atoms' spin on one Nb, it has 6 O at 2.08 to 2.14 Å, where Al had 6 O at 1.91 Å. At a charge of −1, with three unpaired electrons and 74% of the atoms' spin on one Nb, it has 6 O at 2.18 Å, where Al had 6 O at 1.91 Å.", "The defect's own relaxation in DD-RSH-CAM gained 0.03 eV at +2, 0.05 eV at +1, 0.03 eV at 0, 0.03 eV at −1 and 0.06 eV at −2.", "At a charge of +2 the defect can capture an electron from the conduction-band bottom, which frees 4.76 eV. The atoms then move, by 1.2 amu^½ Å in mass-weighted distance, and give 1.33 eV to phonons, so the emission peaks at 3.43 eV. Of that relaxation, 0.49 eV is the correction for the cell's size, mostly for the ions' polarisation beyond it. The motion and its forces are only those within the cell. By the forces that set off that motion, the phonons' mean energy is 92 meV, and so the Huang–Rhys factor is 15. That makes the band 0.82 eV wide at half its height in the cold, and 0.85 eV at 300 K. The two states' parabolas cross 2.2 eV up, which is the classical barrier to capture without light. Any error in DD-RSH-CAM's gap passes into these energies. Stiff modes rule the phonons' mean energy, so the Huang–Rhys factor is a lower bound. This isn't the light of a transition within Nb's own d or f shells, which wasn't calculated. This hybrid's light, as it's calculated here, wasn't checked against measurement.", "Where Nb has a partly filled d or f shell, its levels are less sure, since its starting structures and spins come from semilocal functionals, and a hybrid too can misplace such a shell.", "In our tests on oxides of Zn, Cd or main-group metals, DD-RSH-CAM's gap was usually wider than the measured one, in nine of them by 0.7 eV on average. So this gap may be too wide, and levels may lie nearer one edge or both than is given."]}, "run_times": ["HSE06 single point, with a search for lower states, in our DFT code, 2 runs (84 atoms): 163 to 1,380 s each on 8 vCPUs (AMD EPYC).", "HSE06 relaxation, with a search for lower states, in our DFT code, 6 runs (84 atoms): 75 to 2,578 s each on 8 vCPUs (AMD EPYC, Intel Xeon).", "HSE06 band edges of the host in our DFT code (14 atoms): 12 s on 16 vCPUs (AMD EPYC).", "HSE06 relaxation of the host's own cell in our DFT code (14 atoms): 20 s on 8 vCPUs (AMD EPYC).", "HSE06 band edges of the host in our DFT code (14 atoms): 80 s on 8 vCPUs (Intel Xeon).", "DD-RSH-CAM single point, with a search for lower states, in our DFT code, 2 runs (84 atoms): 335 to 2,621 s each on 8 vCPUs (AMD EPYC, Intel Xeon).", "DD-RSH-CAM relaxation, with a search for lower states, in our DFT code, 6 runs (84 atoms): 305 to 5,536 s each on 8 vCPUs (AMD EPYC, Intel Xeon).", "DD-RSH-CAM band edges of the host in our DFT code (14 atoms): 18 s on 16 vCPUs (AMD EPYC).", "DD-RSH-CAM relaxation of the host's own cell in our DFT code (14 atoms): 108 s on 8 vCPUs (Intel Xeon).", "DD-RSH-CAM band edges of the host in our DFT code (14 atoms): 52 s on 8 vCPUs (AMD EPYC).", "HSE06 single point of a reference in our DFT code, 2 runs (1 atoms): 11 to 20 s each on 8 vCPUs (AMD EPYC).", "r²SCAN single point, with a search for lower states, in our DFT code, 5 runs (84 atoms): 34 to 147 s each on 8 vCPUs (AMD EPYC, Intel Xeon).", "r²SCAN single point of a reference in our DFT code, 2 runs (1 atoms): 3 to 5 s each on 8 vCPUs (AMD EPYC).", "G₀W₀ of the host in our DFT code (14 atoms): 7 s on 16 vCPUs (AMD EPYC).", "G₀W₀ of a doped supercell in our DFT code (84 atoms): 32 s on 16 vCPUs (AMD EPYC)."]}